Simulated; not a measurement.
{"series": "Ions by the loss of F from MHF, in the gas", "what_changes": "the central atom, M", "about": "These values are gathered from the members' own records, and the series may have further members that aren't given here. A pair of members is compared in the methods that have both. The methods disagree on it if two put it in opposite orders, each by more than any stated margin, and it's otherwise too close to tell if one is within that margin. Signs are counted likewise. A percentage is null where the mean size is within the margin. Agreement between methods doesn't show that they're right.", "quantities": [{"quantity": "the threshold at 0 K of dissociative attachment, with the electron on what is lost, in eV", "methods_and_checks": ["A threshold is the least energy that an electron has to bring for the parts at rest, with no barrier or resonance calculated, and a negative one means that the step gives out energy. Single points in PySCF, in a triple-zeta basis with diffuse functions (quadruple zeta for CCSD(T)), on ωB97X-D3(BJ) structures, with a shared spin–orbit shift and, unless the value is vertical, zero-point energy. A member may never have been made. Each ion has the lowest form that any start reached. Other isomers weren't searched for, and may lie lower. Thresholds of attachment aren't checked against measurements."], "members": [{"member": "e⁻ + TiHF → TiH + F⁻", "ωB97M-V": 2.99, "PBE0-D3(BJ)": 2.94, "r²SCAN-D4": 3.04, "B2GP-PLYP-D3(BJ)": 3.0, "CCSD(T)": 3.14}, {"member": "e⁻ + ZrHF → ZrH + F⁻", "note": "The doublet of ZrH lies too close to its quartet to be sure of its spin.", "ωB97M-V": 3.46, "PBE0-D3(BJ)": 3.38, "r²SCAN-D4": 3.4, "B2GP-PLYP-D3(BJ)": 3.46, "CCSD(T)": 3.53}, {"member": "e⁻ + HfHF → HfH + F⁻", "note": "In ωB97M-V, HfHF is a mixture of spins (⟨S²⟩ is 0.15, against 0.00 for a pure singlet), and no energy is corrected for that.", "ωB97M-V": 3.42, "PBE0-D3(BJ)": 3.53, "r²SCAN-D4": 3.62, "B2GP-PLYP-D3(BJ)": 3.41, "CCSD(T)": 3.43}, {"member": "e⁻ + TaHF → TaH + F⁻", "note": "The methods disagree on the spin of TaH: the quintet is lower in PBE0-D3(BJ) and r²SCAN-D4, by up to 0.21 eV. The relaxed TaH is taken as the triplet in every method. The spin–orbit shift, which is only rough for a transition metal's ions, is 0.32 eV for this value. Its own record has more doubts.", "ωB97M-V": 2.93, "PBE0-D3(BJ)": 3.26, "r²SCAN-D4": 3.23, "B2GP-PLYP-D3(BJ)": 2.99, "CCSD(T)": 2.95}, {"member": "e⁻ + MoHF → MoH + F⁻", "ωB97M-V": 1.76, "PBE0-D3(BJ)": 1.67, "r²SCAN-D4": 1.77, "B2GP-PLYP-D3(BJ)": 1.69, "CCSD(T)": 1.67}, {"member": "e⁻ + WHF → WH + F⁻", "ωB97M-V": 2.38, "PBE0-D3(BJ)": 2.27, "r²SCAN-D4": 2.39, "B2GP-PLYP-D3(BJ)": 2.33, "CCSD(T)": 2.25}, {"member": "e⁻ + RuHF → RuH + F⁻", "note": "The triplet of RuHF lies too close to its quintet to be sure of its spin.", "ωB97M-V": 1.03, "PBE0-D3(BJ)": 1.08, "r²SCAN-D4": 1.25, "B2GP-PLYP-D3(BJ)": 1.01, "CCSD(T)": 1.15}, {"member": "e⁻ + CoHF → CoH + F⁻", "note": "In the reference determinant of CCSD(T), CoH is a mixture of spins (⟨S²⟩ is 2.36, against 2.00 for a pure triplet), which makes CCSD(T) and B2GP-PLYP-D3(BJ) less sure. In B2GP-PLYP-D3(BJ), CoH slid away from the electronic state that it started in.", "ωB97M-V": 1.58, "PBE0-D3(BJ)": 1.71, "r²SCAN-D4": 1.65, "B2GP-PLYP-D3(BJ)": 2.15, "CCSD(T)": 1.84}, {"member": "e⁻ + IrHF → IrH + F⁻", "note": "The quartet of IrHF lies too close to its doublet to be sure of its spin.", "ωB97M-V": 0.66, "PBE0-D3(BJ)": 0.62, "r²SCAN-D4": 0.78, "B2GP-PLYP-D3(BJ)": 0.51, "CCSD(T)": 0.56}, {"member": "e⁻ + NiHF → NiH + F⁻", "note": "In the reference determinant of B2GP-PLYP-D3(BJ), NiH is a mixture of spins (⟨S²⟩ is 1.41, against 0.75 for a pure doublet), which makes B2GP-PLYP-D3(BJ) less sure.", "ωB97M-V": 0.94, "PBE0-D3(BJ)": 1.06, "r²SCAN-D4": 1.26, "B2GP-PLYP-D3(BJ)": 1.39, "CCSD(T)": 1.04}, {"member": "e⁻ + CuHF → CuH + F⁻", "ωB97M-V": 0.01, "PBE0-D3(BJ)": 0.1, "r²SCAN-D4": 0.23, "B2GP-PLYP-D3(BJ)": -0.52, "CCSD(T)": -0.02}, {"member": "e⁻ + ZnHF → ZnH + F⁻", "ωB97M-V": 2.14, "PBE0-D3(BJ)": 2.08, "r²SCAN-D4": 2.15, "B2GP-PLYP-D3(BJ)": 2.11, "CCSD(T)": 2.25}, {"member": "e⁻ + BHF → BH + F⁻", "ωB97M-V": 2.95, "PBE0-D3(BJ)": 3.34, "r²SCAN-D4": 3.52, "B2GP-PLYP-D3(BJ)": 3.08, "CCSD(T)": 2.86}, {"member": "e⁻ + AlHF → AlH + F⁻", "ωB97M-V": 1.78, "PBE0-D3(BJ)": 2.04, "r²SCAN-D4": 2.27, "B2GP-PLYP-D3(BJ)": 1.95, "CCSD(T)": 1.93}, {"member": "e⁻ + GaHF → GaH + F⁻", "ωB97M-V": 0.62, "PBE0-D3(BJ)": 0.78, "r²SCAN-D4": 0.97, "B2GP-PLYP-D3(BJ)": 0.7, "CCSD(T)": 0.65}, {"member": "e⁻ + InHF → InH + F⁻", "ωB97M-V": 0.25, "PBE0-D3(BJ)": 0.34, "r²SCAN-D4": 0.53, "B2GP-PLYP-D3(BJ)": 0.2, "CCSD(T)": 0.21}, {"member": "e⁻ + SiHF → SiH + F⁻", "ωB97M-V": 2.88, "PBE0-D3(BJ)": 2.73, "r²SCAN-D4": 2.76, "B2GP-PLYP-D3(BJ)": 2.75, "CCSD(T)": 2.82}, {"member": "e⁻ + GeHF → GeH + F⁻", "ωB97M-V": 1.94, "PBE0-D3(BJ)": 1.93, "r²SCAN-D4": 1.99, "B2GP-PLYP-D3(BJ)": 1.91, "CCSD(T)": 1.94}, {"member": "e⁻ + SnHF → SnH + F⁻", "ωB97M-V": 1.58, "PBE0-D3(BJ)": 1.58, "r²SCAN-D4": 1.66, "B2GP-PLYP-D3(BJ)": 1.55, "CCSD(T)": 1.6}, {"member": "e⁻ + PHF → PH + F⁻", "ωB97M-V": 1.44, "PBE0-D3(BJ)": 1.39, "r²SCAN-D4": 1.39, "B2GP-PLYP-D3(BJ)": 1.28, "CCSD(T)": 1.29}, {"member": "e⁻ + AsHF → AsH + F⁻", "ωB97M-V": 0.9, "PBE0-D3(BJ)": 0.92, "r²SCAN-D4": 0.95, "B2GP-PLYP-D3(BJ)": 0.84, "CCSD(T)": 0.83}, {"member": "e⁻ + SbHF → SbH + F⁻", "ωB97M-V": 0.87, "PBE0-D3(BJ)": 0.88, "r²SCAN-D4": 0.92, "B2GP-PLYP-D3(BJ)": 0.82, "CCSD(T)": 0.85}, {"member": "e⁻ + HOF → OH + F⁻", "ωB97M-V": -1.3, "PBE0-D3(BJ)": -1.28, "r²SCAN-D4": -1.29, "B2GP-PLYP-D3(BJ)": -1.5, "CCSD(T)": -1.35}, {"member": "e⁻ + SeHF → SeH + F⁻", "ωB97M-V": -0.07, "PBE0-D3(BJ)": -0.02, "r²SCAN-D4": -0.03, "B2GP-PLYP-D3(BJ)": -0.16, "CCSD(T)": -0.07}, {"member": "e⁻ + TeHF → TeH + F⁻", "ωB97M-V": 0.02, "PBE0-D3(BJ)": 0.06, "r²SCAN-D4": 0.07, "B2GP-PLYP-D3(BJ)": -0.04, "CCSD(T)": 0.07}], "agreement": {"margin": 0.05, "all methods": {"on_each_member's_sign": {"agree": 22, "disagree": 1, "too_close_to_tell": 2}, "on_each_pair's_order": {"agree": 275, "disagree": 14, "too_close_to_tell": 11}}, "PBE0-D3(BJ) against ωB97M-V": {"on_each_member's_sign": {"agree": 22, "disagree": 0, "too_close_to_tell": 3}, "on_each_pair's_order": {"agree": 284, "disagree": 2, "too_close_to_tell": 14}, "mean_difference": 0.0492, "mean_absolute_difference_as_percent_of_the_mean_size": 6.3, "mean_absolute_difference_in_changes_between_members_as_percent_of_their_mean_size": 10.3}, "r²SCAN-D4 against ωB97M-V": {"on_each_member's_sign": {"agree": 22, "disagree": 0, "too_close_to_tell": 3}, "on_each_pair's_order": {"agree": 283, "disagree": 4, "too_close_to_tell": 13}, "mean_difference": 0.133, "mean_absolute_difference_as_percent_of_the_mean_size": 9.5, "mean_absolute_difference_in_changes_between_members_as_percent_of_their_mean_size": 13.3}, "B2GP-PLYP-D3(BJ) against ωB97M-V": {"on_each_member's_sign": {"agree": 23, "disagree": 0, "too_close_to_tell": 2}, "on_each_pair's_order": {"agree": 281, "disagree": 6, "too_close_to_tell": 13}, "mean_difference": -0.01, "mean_absolute_difference_as_percent_of_the_mean_size": 8.0, "mean_absolute_difference_in_changes_between_members_as_percent_of_their_mean_size": 14.0}, "CCSD(T) against ωB97M-V": {"on_each_member's_sign": {"agree": 23, "disagree": 0, "too_close_to_tell": 2}, "on_each_pair's_order": {"agree": 285, "disagree": 1, "too_close_to_tell": 14}, "mean_difference": 0.0104, "mean_absolute_difference_as_percent_of_the_mean_size": 4.8, "mean_absolute_difference_in_changes_between_members_as_percent_of_their_mean_size": 7.9}}}, {"quantity": "the threshold at 0 K of dissociative ionisation, in eV", "methods_and_checks": ["A threshold is the least energy that an electron has to bring for the parts at rest, with no barrier or resonance calculated, and a negative one means that the step gives out energy. Single points in PySCF, in a triple-zeta basis with diffuse functions (quadruple zeta for CCSD(T)), on ωB97X-D3(BJ) structures, with a shared spin–orbit shift and, unless the value is vertical, zero-point energy. A member may never have been made. Each ion has the lowest form that any start reached. Other isomers weren't searched for, and may lie lower. The check that follows covers only the members that are marked as within it. On 16 measured thresholds of dissociative ionisation (of halomethanes, three hydrides and three carbonyls), ωB97M-V is off by a mean of 0.25 eV (2.1%), which passes the limit of 3% that was set beforehand, as do its trends."], "members": [{"member": "e⁻ + TiHF → TiH⁺ + F + 2 e⁻", "ωB97M-V": 12.82, "PBE0-D3(BJ)": 12.86, "r²SCAN-D4": 13.17, "B2GP-PLYP-D3(BJ)": 12.88, "CCSD(T)": 13.05}, {"member": "e⁻ + ZrHF → ZrH⁺ + F + 2 e⁻", "ωB97M-V": 13.22, "PBE0-D3(BJ)": 13.25, "r²SCAN-D4": 13.49, "B2GP-PLYP-D3(BJ)": 13.33, "CCSD(T)": 13.43}, {"member": "e⁻ + HfHF → HfH⁺ + F + 2 e⁻", "note": "In ωB97M-V, HfHF is a mixture of spins (⟨S²⟩ is 0.15, against 0.00 for a pure singlet), and no energy is corrected for that. In ωB97M-V, HfH⁺ is a mixture of spins (⟨S²⟩ is 0.50, against 0.00 for a pure singlet), and no energy is corrected for that.", "ωB97M-V": 13.53, "PBE0-D3(BJ)": 13.49, "r²SCAN-D4": 13.69, "B2GP-PLYP-D3(BJ)": 13.52, "CCSD(T)": 13.63}, {"member": "e⁻ + TaHF → TaH⁺ + F + 2 e⁻", "note": "The doublet of TaHF lies too close to its quartet to be sure of its spin.", "ωB97M-V": 13.59, "PBE0-D3(BJ)": 13.57, "r²SCAN-D4": 13.73, "B2GP-PLYP-D3(BJ)": 13.56, "CCSD(T)": 13.62}, {"member": "e⁻ + MoHF → MoH⁺ + F + 2 e⁻", "ωB97M-V": 12.57, "PBE0-D3(BJ)": 12.6, "r²SCAN-D4": 12.97, "B2GP-PLYP-D3(BJ)": 12.6, "CCSD(T)": 12.66}, {"member": "e⁻ + WHF → WH⁺ + F + 2 e⁻", "ωB97M-V": 13.63, "PBE0-D3(BJ)": 13.61, "r²SCAN-D4": 13.88, "B2GP-PLYP-D3(BJ)": 13.59, "CCSD(T)": 13.57}, {"member": "e⁻ + RuHF → RuH⁺ + F + 2 e⁻", "note": "The methods disagree on the spin of RuH⁺: the triplet is lower in ωB97M-V, by up to 0.20 eV. The relaxed RuH⁺ is taken as the quintet in every method. The triplet of RuHF lies too close to its quintet to be sure of its spin.", "ωB97M-V": 12.6, "PBE0-D3(BJ)": 12.57, "r²SCAN-D4": 12.86, "B2GP-PLYP-D3(BJ)": 12.56, "CCSD(T)": 12.65}, {"member": "e⁻ + CoHF → CoH⁺ + F + 2 e⁻", "ωB97M-V": 12.98, "PBE0-D3(BJ)": 12.89, "r²SCAN-D4": 13.12, "B2GP-PLYP-D3(BJ)": 13.0, "CCSD(T)": 13.09}, {"member": "e⁻ + IrHF → IrH⁺ + F + 2 e⁻", "note": "The quartet of IrHF lies too close to its doublet to be sure of its spin.", "ωB97M-V": 12.8, "PBE0-D3(BJ)": 12.65, "r²SCAN-D4": 12.9, "B2GP-PLYP-D3(BJ)": 12.68, "CCSD(T)": 12.64}, {"member": "e⁻ + NiHF → NiH⁺ + F + 2 e⁻", "ωB97M-V": 12.86, "PBE0-D3(BJ)": 12.77, "r²SCAN-D4": 13.09, "B2GP-PLYP-D3(BJ)": 12.89, "CCSD(T)": 12.97}, {"member": "e⁻ + CuHF → CuH⁺ + F + 2 e⁻", "ωB97M-V": 12.72, "PBE0-D3(BJ)": 12.69, "r²SCAN-D4": 12.97, "B2GP-PLYP-D3(BJ)": 12.83, "CCSD(T)": 12.81}, {"member": "e⁻ + ZnHF → ZnH⁺ + F + 2 e⁻", "ωB97M-V": 13.3, "PBE0-D3(BJ)": 13.23, "r²SCAN-D4": 13.55, "B2GP-PLYP-D3(BJ)": 13.33, "CCSD(T)": 13.4}, {"member": "e⁻ + BHF → BH⁺ + F + 2 e⁻", "ωB97M-V": 16.03, "PBE0-D3(BJ)": 16.09, "r²SCAN-D4": 16.17, "B2GP-PLYP-D3(BJ)": 15.95, "CCSD(T)": 15.99}, {"member": "e⁻ + AlHF → AlH⁺ + F + 2 e⁻", "ωB97M-V": 13.32, "PBE0-D3(BJ)": 13.39, "r²SCAN-D4": 13.57, "B2GP-PLYP-D3(BJ)": 13.41, "CCSD(T)": 13.56}, {"member": "e⁻ + GaHF → GaH⁺ + F + 2 e⁻", "ωB97M-V": 12.4, "PBE0-D3(BJ)": 12.36, "r²SCAN-D4": 12.6, "B2GP-PLYP-D3(BJ)": 12.41, "CCSD(T)": 12.49}, {"member": "e⁻ + InHF → InH⁺ + F + 2 e⁻", "ωB97M-V": 11.61, "PBE0-D3(BJ)": 11.48, "r²SCAN-D4": 11.7, "B2GP-PLYP-D3(BJ)": 11.5, "CCSD(T)": 11.59}, {"member": "e⁻ + SiHF → SiH⁺ + F + 2 e⁻", "ωB97M-V": 13.95, "PBE0-D3(BJ)": 14.03, "r²SCAN-D4": 14.26, "B2GP-PLYP-D3(BJ)": 13.97, "CCSD(T)": 14.08}, {"member": "e⁻ + GeHF → GeH⁺ + F + 2 e⁻", "ωB97M-V": 12.96, "PBE0-D3(BJ)": 12.99, "r²SCAN-D4": 13.27, "B2GP-PLYP-D3(BJ)": 13.0, "CCSD(T)": 13.05}, {"member": "e⁻ + SnHF → SnH⁺ + F + 2 e⁻", "ωB97M-V": 12.19, "PBE0-D3(BJ)": 12.16, "r²SCAN-D4": 12.41, "B2GP-PLYP-D3(BJ)": 12.17, "CCSD(T)": 12.25}, {"member": "e⁻ + PHF → PH⁺ + F + 2 e⁻", "ωB97M-V": 14.74, "PBE0-D3(BJ)": 14.86, "r²SCAN-D4": 15.06, "B2GP-PLYP-D3(BJ)": 14.7, "CCSD(T)": 14.76}, {"member": "e⁻ + AsHF → AsH⁺ + F + 2 e⁻", "ωB97M-V": 13.67, "PBE0-D3(BJ)": 13.77, "r²SCAN-D4": 14.03, "B2GP-PLYP-D3(BJ)": 13.68, "CCSD(T)": 13.73}, {"member": "e⁻ + SbHF → SbH⁺ + F + 2 e⁻", "ωB97M-V": 12.79, "PBE0-D3(BJ)": 12.81, "r²SCAN-D4": 13.06, "B2GP-PLYP-D3(BJ)": 12.76, "CCSD(T)": 12.82}, {"member": "e⁻ + HOF → OH⁺ + F + 2 e⁻", "ωB97M-V": 15.02, "PBE0-D3(BJ)": 14.9, "r²SCAN-D4": 14.99, "B2GP-PLYP-D3(BJ)": 14.78, "CCSD(T)": 14.92}, {"member": "e⁻ + SeHF → SeH⁺ + F + 2 e⁻", "ωB97M-V": 13.04, "PBE0-D3(BJ)": 12.98, "r²SCAN-D4": 13.07, "B2GP-PLYP-D3(BJ)": 12.92, "CCSD(T)": 13.02}, {"member": "e⁻ + TeHF → TeH⁺ + F + 2 e⁻", "ωB97M-V": 12.42, "PBE0-D3(BJ)": 12.34, "r²SCAN-D4": 12.41, "B2GP-PLYP-D3(BJ)": 12.3, "CCSD(T)": 12.41}], "agreement": {"margin": 0.05, "all methods": {"on_each_member's_sign": {"agree": 25, "disagree": 0}, "on_each_pair's_order": {"agree": 269, "disagree": 8, "too_close_to_tell": 23}}, "PBE0-D3(BJ) against ωB97M-V": {"on_each_member's_sign": {"agree": 25, "disagree": 0}, "on_each_pair's_order": {"agree": 283, "disagree": 0, "too_close_to_tell": 17}, "mean_difference": -0.0168, "mean_absolute_difference_as_percent_of_the_mean_size": 0.5, "mean_absolute_difference_in_changes_between_members_as_percent_of_their_mean_size": 8.5}, "r²SCAN-D4 against ωB97M-V": {"on_each_member's_sign": {"agree": 25, "disagree": 0}, "on_each_pair's_order": {"agree": 275, "disagree": 5, "too_close_to_tell": 20}, "mean_difference": 0.21, "mean_absolute_difference_as_percent_of_the_mean_size": 1.6, "mean_absolute_difference_in_changes_between_members_as_percent_of_their_mean_size": 12.9}, "B2GP-PLYP-D3(BJ) against ωB97M-V": {"on_each_member's_sign": {"agree": 25, "disagree": 0}, "on_each_pair's_order": {"agree": 281, "disagree": 4, "too_close_to_tell": 15}, "mean_difference": -0.0176, "mean_absolute_difference_as_percent_of_the_mean_size": 0.5, "mean_absolute_difference_in_changes_between_members_as_percent_of_their_mean_size": 9.1}, "CCSD(T) against ωB97M-V": {"on_each_member's_sign": {"agree": 25, "disagree": 0}, "on_each_pair's_order": {"agree": 276, "disagree": 3, "too_close_to_tell": 21}, "mean_difference": 0.0572, "mean_absolute_difference_as_percent_of_the_mean_size": 0.7, "mean_absolute_difference_in_changes_between_members_as_percent_of_their_mean_size": 10.8}}}, {"quantity": "the threshold at 0 K of dissociative attachment, with the electron on what remains, in eV", "methods_and_checks": ["A threshold is the least energy that an electron has to bring for the parts at rest, with no barrier or resonance calculated, and a negative one means that the step gives out energy. Single points in PySCF, in a triple-zeta basis with diffuse functions (quadruple zeta for CCSD(T)), on ωB97X-D3(BJ) structures, with a shared spin–orbit shift and, unless the value is vertical, zero-point energy. A member may never have been made. Each ion has the lowest form that any start reached. Other isomers weren't searched for, and may lie lower. Thresholds of attachment aren't checked against measurements."], "members": [{"member": "e⁻ + TiHF → TiH⁻ + F", "ωB97M-V": 5.65, "PBE0-D3(BJ)": 5.6, "r²SCAN-D4": 5.78, "B2GP-PLYP-D3(BJ)": 5.72, "CCSD(T)": 5.66}, {"member": "e⁻ + ZrHF → ZrH⁻ + F", "note": "In the reference determinant of B2GP-PLYP-D3(BJ), ZrH⁻ is a mixture of spins (⟨S²⟩ is 2.27, against 2.00 for a pure triplet), which makes B2GP-PLYP-D3(BJ) less sure.", "ωB97M-V": 6.04, "PBE0-D3(BJ)": 5.98, "r²SCAN-D4": 6.08, "B2GP-PLYP-D3(BJ)": 6.13, "CCSD(T)": 5.93}, {"member": "e⁻ + HfHF → HfH⁻ + F", "note": "In ωB97M-V, HfHF is a mixture of spins (⟨S²⟩ is 0.15, against 0.00 for a pure singlet), and no energy is corrected for that.", "ωB97M-V": 6.54, "PBE0-D3(BJ)": 6.29, "r²SCAN-D4": 6.4, "B2GP-PLYP-D3(BJ)": 6.53, "CCSD(T)": 6.46}, {"member": "e⁻ + TaHF → TaH⁻ + F", "note": "The doublet of TaHF lies too close to its quartet to be sure of its spin.", "ωB97M-V": 5.56, "PBE0-D3(BJ)": 5.59, "r²SCAN-D4": 5.75, "B2GP-PLYP-D3(BJ)": 5.69, "CCSD(T)": 5.5}, {"member": "e⁻ + MoHF → MoH⁻ + F", "note": "The methods disagree on the spin of MoH⁻: the septet is lower in PBE0-D3(BJ) and r²SCAN-D4, by up to 0.05 eV. The relaxed MoH⁻ is taken as the quintet in every method. In the reference determinant of CCSD(T), MoH⁻ is a mixture of spins (⟨S²⟩ is 6.57, against 6.00 for a pure quintet), which makes CCSD(T) and B2GP-PLYP-D3(BJ) less sure.", "ωB97M-V": 4.56, "PBE0-D3(BJ)": 4.53, "r²SCAN-D4": 4.69, "B2GP-PLYP-D3(BJ)": 4.63, "CCSD(T)": 4.44}, {"member": "e⁻ + WHF → WH⁻ + F", "note": "In the reference determinant of B2GP-PLYP-D3(BJ), WH⁻ is a mixture of spins (⟨S²⟩ is 6.48, against 6.00 for a pure quintet), which makes B2GP-PLYP-D3(BJ) less sure.", "ωB97M-V": 4.72, "PBE0-D3(BJ)": 4.74, "r²SCAN-D4": 4.93, "B2GP-PLYP-D3(BJ)": 4.85, "CCSD(T)": 4.58}, {"member": "e⁻ + RuHF → RuH⁻ + F", "note": "The triplet of RuHF lies too close to its quintet to be sure of its spin. In ωB97M-V, RuH⁻ is a mixture of spins (⟨S²⟩ is 2.32, against 2.00 for a pure triplet), and no energy is corrected for that.", "ωB97M-V": 3.71, "PBE0-D3(BJ)": 3.7, "r²SCAN-D4": 3.83, "B2GP-PLYP-D3(BJ)": 3.86, "CCSD(T)": 3.76}, {"member": "e⁻ + CoHF → CoH⁻ + F", "note": "The methods disagree on the spin of CoH⁻: the doublet is lower in B2GP-PLYP-D3(BJ), by up to 0.23 eV. The relaxed CoH⁻ is taken as the quartet in every method.", "ωB97M-V": 4.41, "PBE0-D3(BJ)": 4.29, "r²SCAN-D4": 4.18, "B2GP-PLYP-D3(BJ)": 4.8, "CCSD(T)": 4.55}, {"member": "e⁻ + IrHF → IrH⁻ + F", "note": "ωB97M-V is 0.37 eV from CCSD(T) for this value, so the main value is unsure. The quartet of IrHF lies too close to its doublet to be sure of its spin. Its own record has more doubts.", "ωB97M-V": 2.86, "PBE0-D3(BJ)": 2.65, "r²SCAN-D4": 2.76, "B2GP-PLYP-D3(BJ)": 2.69, "CCSD(T)": 2.49}, {"member": "e⁻ + NiHF → NiH⁻ + F", "note": "The methods disagree on the spin of NiH⁻: the singlet is lower in B2GP-PLYP-D3(BJ), by up to 0.58 eV. The relaxed NiH⁻ is taken as the triplet in every method.", "ωB97M-V": 3.93, "PBE0-D3(BJ)": 3.81, "r²SCAN-D4": 3.94, "B2GP-PLYP-D3(BJ)": 4.37, "CCSD(T)": 3.95}, {"member": "e⁻ + CuHF → CuH⁻ + F", "ωB97M-V": 3.02, "PBE0-D3(BJ)": 2.85, "r²SCAN-D4": 2.94, "B2GP-PLYP-D3(BJ)": 2.47, "CCSD(T)": 2.92}, {"member": "e⁻ + ZnHF → ZnH⁻ + F", "ωB97M-V": 4.65, "PBE0-D3(BJ)": 4.54, "r²SCAN-D4": 4.7, "B2GP-PLYP-D3(BJ)": 4.74, "CCSD(T)": 4.74}, {"member": "e⁻ + BHF → BH⁻ + F", "ωB97M-V": 6.15, "PBE0-D3(BJ)": 6.18, "r²SCAN-D4": 6.28, "B2GP-PLYP-D3(BJ)": 6.29, "CCSD(T)": 6.1}, {"member": "e⁻ + AlHF → AlH⁻ + F", "ωB97M-V": 5.06, "PBE0-D3(BJ)": 4.93, "r²SCAN-D4": 5.13, "B2GP-PLYP-D3(BJ)": 5.19, "CCSD(T)": 5.07}, {"member": "e⁻ + GaHF → GaH⁻ + F", "ωB97M-V": 3.9, "PBE0-D3(BJ)": 3.8, "r²SCAN-D4": 3.96, "B2GP-PLYP-D3(BJ)": 3.99, "CCSD(T)": 3.89}, {"member": "e⁻ + InHF → InH⁻ + F", "ωB97M-V": 3.32, "PBE0-D3(BJ)": 3.19, "r²SCAN-D4": 3.36, "B2GP-PLYP-D3(BJ)": 3.31, "CCSD(T)": 3.26}, {"member": "e⁻ + SiHF → SiH⁻ + F", "ωB97M-V": 5.09, "PBE0-D3(BJ)": 4.61, "r²SCAN-D4": 4.59, "B2GP-PLYP-D3(BJ)": 4.96, "CCSD(T)": 4.91}, {"member": "e⁻ + GeHF → GeH⁻ + F", "ωB97M-V": 4.22, "PBE0-D3(BJ)": 3.93, "r²SCAN-D4": 3.93, "B2GP-PLYP-D3(BJ)": 4.19, "CCSD(T)": 4.12}, {"member": "e⁻ + SnHF → SnH⁻ + F", "ωB97M-V": 3.84, "PBE0-D3(BJ)": 3.59, "r²SCAN-D4": 3.63, "B2GP-PLYP-D3(BJ)": 3.82, "CCSD(T)": 3.77}, {"member": "e⁻ + PHF → PH⁻ + F", "ωB97M-V": 3.75, "PBE0-D3(BJ)": 3.65, "r²SCAN-D4": 3.7, "B2GP-PLYP-D3(BJ)": 3.74, "CCSD(T)": 3.67}, {"member": "e⁻ + AsHF → AsH⁻ + F", "ωB97M-V": 3.19, "PBE0-D3(BJ)": 3.12, "r²SCAN-D4": 3.18, "B2GP-PLYP-D3(BJ)": 3.22, "CCSD(T)": 3.16}, {"member": "e⁻ + SbHF → SbH⁻ + F", "ωB97M-V": 2.95, "PBE0-D3(BJ)": 2.86, "r²SCAN-D4": 2.98, "B2GP-PLYP-D3(BJ)": 3.01, "CCSD(T)": 2.97}, {"member": "e⁻ + HOF → OH⁻ + F", "ωB97M-V": 0.34, "PBE0-D3(BJ)": 0.36, "r²SCAN-D4": 0.38, "B2GP-PLYP-D3(BJ)": 0.11, "CCSD(T)": 0.21}, {"member": "e⁻ + SeHF → SeH⁻ + F", "ωB97M-V": 1.19, "PBE0-D3(BJ)": 1.11, "r²SCAN-D4": 1.14, "B2GP-PLYP-D3(BJ)": 1.13, "CCSD(T)": 1.15}, {"member": "e⁻ + TeHF → TeH⁻ + F", "ωB97M-V": 1.38, "PBE0-D3(BJ)": 1.29, "r²SCAN-D4": 1.37, "B2GP-PLYP-D3(BJ)": 1.38, "CCSD(T)": 1.41}], "agreement": {"margin": 0.05, "all methods": {"on_each_member's_sign": {"agree": 25, "disagree": 0}, "on_each_pair's_order": {"agree": 282, "disagree": 11, "too_close_to_tell": 7}}, "PBE0-D3(BJ) against ωB97M-V": {"on_each_member's_sign": {"agree": 25, "disagree": 0}, "on_each_pair's_order": {"agree": 291, "disagree": 3, "too_close_to_tell": 6}, "mean_difference": -0.114, "mean_absolute_difference_as_percent_of_the_mean_size": 3.0, "mean_absolute_difference_in_changes_between_members_as_percent_of_their_mean_size": 7.1}, "r²SCAN-D4 against ωB97M-V": {"on_each_member's_sign": {"agree": 25, "disagree": 0}, "on_each_pair's_order": {"agree": 287, "disagree": 5, "too_close_to_tell": 8}, "mean_difference": -0.0168, "mean_absolute_difference_as_percent_of_the_mean_size": 2.9, "mean_absolute_difference_in_changes_between_members_as_percent_of_their_mean_size": 10.0}, "B2GP-PLYP-D3(BJ) against ωB97M-V": {"on_each_member's_sign": {"agree": 25, "disagree": 0}, "on_each_pair's_order": {"agree": 289, "disagree": 5, "too_close_to_tell": 6}, "mean_difference": 0.0316, "mean_absolute_difference_as_percent_of_the_mean_size": 3.2, "mean_absolute_difference_in_changes_between_members_as_percent_of_their_mean_size": 11.2}, "CCSD(T) against ωB97M-V": {"on_each_member's_sign": {"agree": 25, "disagree": 0}, "on_each_pair's_order": {"agree": 292, "disagree": 2, "too_close_to_tell": 6}, "mean_difference": -0.0544, "mean_absolute_difference_as_percent_of_the_mean_size": 2.1, "mean_absolute_difference_in_changes_between_members_as_percent_of_their_mean_size": 6.2}}}]}